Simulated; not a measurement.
{"reaction": "GaH3(OH2) → GaH3 + H2O", "what": "Loss of OH2 from aquatrihydridogallium as a neutral molecule, in the gas", "ligands": {"OH2": "aqua"}, "about": "Each species is calculated as one uncharged molecule in vacuum, in its lowest form found, whatever its form in a real solid, liquid or vapour. Molecules are chosen to fill series, and some have never been made.", "series": ["Loss of OH2 from MH3(OH2) as a neutral molecule, in the gas", "Loss of L from GaH3L as a neutral molecule, in the gas", "Loss of OH2 from Ga(OH2)Z3 as a neutral molecule, in the gas"], "method": {"program": "The DFT code, in Gaussian basis sets, with all electrons and scalar relativity (X2C).", "structures": "Shapes, conformers and spins were searched with the learned potential OrbMol-v2. The lowest few of each spin were then relaxed in PBE0-D3(BJ), which also gave the harmonic vibrations. That used x2c-TZVPPall on C and H, and the energies' basis on other atoms.", "energies": "Single points on those structures, each with a search for lower electronic states, in x2c-TZVPPall (quadruple zeta from K on) with added diffuse functions, and with no counterpoise correction. Open shells are unrestricted, and so is a singlet where that lowers it. Each species has the spin that is lowest in ωB97M-V, which is the main method. ωB97M(2) is a double hybrid.", "CCSD(T)": "On restricted Hartree–Fock orbitals, in x2c-TZVPPall, plus MP2's change on going to x2c-QZVPPall with added diffuse functions. Hf to Hg instead have cc-pwCVTZ-PP and cc-pwCVQZ-PP, with core potentials. The valence is correlated, with any shells just under it, and the rest is frozen. It isn't extrapolated to a complete basis.", "thermal_terms": "An ideal gas at 1 bar, of rigid rotors with PBE0-D3(BJ)'s unscaled harmonic vibrations. The entropy of modes under about 100 cm⁻¹ is damped by Grimme's formula. Only one conformer counts, so entropies and free energies of floppy molecules are rough. All the methods share these terms, and the spin–orbit shift.", "charges_and_bond_orders": "Intrinsic charges and spin populations come from the DFT code's own form of intrinsic atomic orbitals, and bond orders are Wiberg–Mayer indices in similar orbitals.", "spin_orbit_coupling": "Only degenerate radicals' first-order lowering is counted, from their PBE0 orbitals, or for a free atom from the DFT code's built-in PBE atom."}, "check_against_measurements": "On 25 measured binding enthalpies of neutral ligands (mostly CO on transition metals, and amines and ethers on group 13), ωB97M-V is off by a mean of 13 kJ/mol (12%), and misses the marks that were set beforehand. Its changes between like molecules are 52% off, and 23 of the 27 clear ones have the right sign. The other methods' mean errors are PBE0-D3(BJ) 14% (a miss), r²SCAN-D4 17% (a miss), ωB97M(2) 27% (a miss), CCSD(T) 9.9% on 18. CCSD(T)'s leaves out 2 cases with a free Cu atom or opposed spins, withheld by a rule made after this check showed that such values can be far off.", "check_of_the_search": "Of 139 random reactions that were searched again, with 2.5 times the effort and other random starts, 0 of 263 species and 2 of 32 saddles came out over 4 kJ/mol lower. The largest fall in a barrier was 41 kJ/mol (13%). The reaction enthalpies moved by a mean of 0.1 kJ/mol (0.04%). That leaves out 1 whose repeat hadn't ended.", "products_less_reactants": {"enthalpy_at_298_K_kJ_per_mol": {"ωB97M-V": 47.1, "PBE0-D3(BJ)": 47.4, "r²SCAN-D4": 53.3, "ωB97M(2)": 48.2, "CCSD(T)": 47.2}, "agreement": "The 5 values agree on its sign. They span 6 kJ/mol, or 13% of ωB97M-V's.", "its_parts_kJ_per_mol": {"ωB97M-V electronic energy": 55.3, "spin–orbit shift": 0.0, "PBE0-D3(BJ) zero-point energy": -11.9, "heating to 298 K": 3.8}, "PBE0-D3(BJ)_entropy_at_298_K_J_per_mol_K": 109, "ωB97M-V_Gibbs_energy_at_1_bar_kJ_per_mol": {"298 K": 14, "500 K": -8, "700 K": -30}, "D3(BJ)_dispersion's_part_of_PBE0's_value_kJ_per_mol": 3.4}, "the_broken_bond_in_PBE0-D3(BJ)": {"ligand": "OH2", "distances_Å": {"Ga–O": 2.212}, "bond_order": 0.29, "relaxed_force_constant_N_per_m": 50, "ligand's_intrinsic_charge_e": 0.16, "ligand's_Bader_charge_e": 0.05, "electronic_energy_to_part_the_unrelaxed_fragments_kJ_per_mol": 63, "their_relaxation_afterwards_kJ_per_mol": {"the rest": -7, "the ligand": 0}}, "ceilings_on_the_rate": {"method": "A rough ceiling, as no path was searched: the equilibrium constant, times the rate at which the two products would rejoin if every collision of hard spheres 5 Å across did so, and at most kT/h. A barrier to rejoining, a change of spin or the need to line up makes the real rate lower, perhaps by powers of ten. It's the forward rate alone, in the high-pressure limit, so a small molecule at a reactor's pressure can be far slower, and a surface far faster. The rates aren't checked against measurements, and an error of 10 kJ/mol changes one 8-fold at 300 °C. The methods share their entropies, whose error can be tenfold too, and isn't in the spread.", "200 °C": {"log10_of_the_rate_per_s": {"ωB97M-V": 10.6, "PBE0-D3(BJ)": 10.5, "r²SCAN-D4": 9.9, "ωB97M(2)": 10.4, "CCSD(T)": 10.6}, "spread_across_methods_in_powers_of_ten": 0.7, "in_ωB97M-V": {"set_by": "the products' parting", "ΔH_kJ_per_mol": 46, "log10_of_the_prefactor_of_exp(−ΔH/RT)_per_s": 15.6}}, "300 °C": {"log10_of_the_rate_per_s": {"ωB97M-V": 11.4, "PBE0-D3(BJ)": 11.4, "r²SCAN-D4": 10.8, "ωB97M(2)": 11.3, "CCSD(T)": 11.4}, "spread_across_methods_in_powers_of_ten": 0.6, "in_ωB97M-V": {"set_by": "the products' parting", "ΔH_kJ_per_mol": 44, "log10_of_the_prefactor_of_exp(−ΔH/RT)_per_s": 15.5}}, "400 °C": {"log10_of_the_rate_per_s": {"ωB97M-V": 12.0, "PBE0-D3(BJ)": 12.0, "r²SCAN-D4": 11.5, "ωB97M(2)": 11.9, "CCSD(T)": 12.0}, "spread_across_methods_in_powers_of_ten": 0.5, "in_ωB97M-V": {"set_by": "the products' parting", "ΔH_kJ_per_mol": 43, "log10_of_the_prefactor_of_exp(−ΔH/RT)_per_s": 15.3}}}, "species": [{"species": "GaH3(OH2)", "name": "aquatrihydridogallium", "formula": "H5GaO", "spin": "singlet", "starts_relaxed": {"by the learned potential": 40, "by DFT, until clearly higher": 4}, "in_PBE0-D3(BJ)": {"bonds_to_the_centre": [{"ligand": "H", "count": 1, "distances_Å": {"Ga–H": 1.554}, "bond_order": 0.95, "relaxed_force_constant_N_per_m": 225, "ligand's_intrinsic_charge_e": -0.17}, {"ligand": "H", "count": 2, "distances_Å": {"Ga–H": 1.565}, "bond_order": 0.94, "relaxed_force_constant_N_per_m": 212, "ligand's_intrinsic_charge_e": -0.18}, {"ligand": "OH2", "count": 1, "distances_Å": {"Ga–O": 2.212}, "bond_order": 0.29, "relaxed_force_constant_N_per_m": 50, "ligand's_intrinsic_charge_e": 0.16}], "angles_degrees": {"H–Ga–H": [118, 119], "H–Ga–O": [94, 99]}, "centre's_charge_e": {"intrinsic": 0.38, "Bader": 1.22}, "dipole_moment_D": 3.58, "highest_filled_level_eV": -7.8, "orbital_gap_eV": 6.73, "zero_point_energy_kJ_per_mol": 117.8, "entropy_at_298_K_J_per_mol_K": 297, "strongest_harmonic_infrared_bands_[cm⁻¹,km/mol]": [[369, 143], [760, 495], [1927, 330], [1937, 167], [1979, 147]], "atoms_Å": "Ga 0.000 0.000 0.000; H -0.165 -0.995 -1.182; H 0.618 1.413 -0.263; H -0.845 -0.204 1.301; O 1.855 -0.809 0.894; H 2.505 -0.103 0.926; H 1.673 -1.051 1.806"}}, {"species": "GaH3", "name": "gallium trihydride", "formula": "H3Ga", "spin": "singlet", "starts_relaxed": {"by the learned potential": 16, "by DFT, until clearly higher": 3}, "in_PBE0-D3(BJ)": {"bonds_to_the_centre": [{"ligand": "H", "count": 3, "distances_Å": {"Ga–H": 1.554}, "bond_order": 0.95, "relaxed_force_constant_N_per_m": 228, "ligand's_intrinsic_charge_e": -0.16}], "angles_degrees": {"H–Ga–H": [120]}, "centre's_charge_e": {"intrinsic": 0.47, "Bader": 1.18}, "dipole_moment_D": 0.0, "highest_filled_level_eV": -8.59, "orbital_gap_eV": 6.77, "zero_point_energy_kJ_per_mol": 49.2, "entropy_at_298_K_J_per_mol_K": 218, "strongest_harmonic_infrared_bands_[cm⁻¹,km/mol]": [[732, 157], [766, 275], [1989, 496]], "atoms_Å": "Ga 0.000 0.000 0.000; H 0.301 0.939 -1.200; H 1.107 -0.299 1.048; H -1.408 -0.639 0.152"}}, {"species": "H2O", "name": "water", "formula": "H2O", "smiles": "O", "spin": "singlet"}], "run_times": ["search over shapes, conformers and spins, with the learned potential OrbMol-v2, 3 runs (3 to 7 atoms): 13 to 55 s each on 4 vCPUs (AMD EPYC).", "PBE0-D3(BJ) relaxations and vibrations, in the DFT code, 3 runs (3 to 7 atoms): 7 to 143 s each on 4 vCPUs (AMD EPYC).", "single points in four functionals, with PBE0's charges and bond orders, in the DFT code, 3 runs (3 to 7 atoms): 13 to 32 s each on 4 vCPUs (AMD EPYC).", "CCSD(T) in a triple-zeta basis, and MP2 in a quadruple-zeta one, in the DFT code (7 atoms): 11 s on 8 vCPUs (AMD EPYC).", "CCSD(T) in a triple-zeta basis, and MP2 in a quadruple-zeta one, in the DFT code, 2 runs (3 to 4 atoms): 3 to 6 s each on 4 vCPUs (AMD EPYC).", "PBE0-D3(BJ) single points of the two unrelaxed fragments, in the DFT code (4 atoms): 5 s on 4 vCPUs (AMD EPYC)."]}